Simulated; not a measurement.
{"formula": "Hg0.891Mg0.109S", "space_group": "F-43m", "property": "random alloy", "of": {"alloy": "Hg1-xMgxS", "x": 0.109}, "method": {"name": "r²SCAN+rVV10 on a special quasirandom cell of 110 atoms, at 0 K and without the entropy of mixing; the gap is HSE06's without spin–orbit coupling, self-consistent on one k-point, plus what a dense mesh adds in the end members, and with degenerate band edges averaged", "program": "The DFT code, and icet 4.0 for the arrangement", "known_error": "In our tests on 14 alloys of tetrahedral semiconductors, the gap (with spin–orbit coupling, where that was calculated) was on average 0.2 eV narrower than the measured one (mostly at low temperature); outside the nitrides the bowing was on average 0.1 eV off, and usually too small; and six alloys' interaction parameters lay on average 0.03 eV from those fitted to phase diagrams, usually above."}, "notes": ["The distances are means over each shared site's 4 nearest atoms.", "The formation energy is relative to solid Hg, hcp Mg and orthorhombic S₈."], "structure": {"cell": {"a": 5.866}, "sites": [[{"Hg": 0.891, "Mg": 0.109}, "4a", 0, 0, 0], ["S", "4c", 0.25, 0.25, 0.25]], "relaxed_in": "r²SCAN+rVV10", "starting_structure": "one between the relaxed HgS and MgS, both begun in the structure of HgS, which is a measured one from the Crystallography Open Database"}, "values": {"band_gap_eV": 0.75, "band_gap_with_spin_orbit_eV": 0.67, "gap_type": "direct", "valence_top_at": "Γ", "conduction_bottom_at": "Γ", "bowing_at_this_x_eV": 0.97, "end_members_gaps_in_this_structure_eV": {"HgS": 0.39, "MgS": 4.57}, "mixing_energy_meV_per_atom": 3.5, "interaction_parameter_eV_per_shared_site": 0.072, "formation_energy_eV_per_atom": -0.353, "density_g_per_cm3": 7.02, "volume_Å3_per_atom": 25.23, "volume_above_vegards_law_percent": -0.1, "mean_nearest_neighbour_distances_Å": {"Hg–S": 2.55, "Mg–S": 2.45}}, "ground_state": {"method": "r²SCAN+rVV10", "program": "dft", "energy_above_hull_meV_per_atom": 48}, "notes_on_the_results": {"notes": ["The gap with spin–orbit coupling is HSE06's, less the 0.08 eV that the coupling takes from r²SCAN+rVV10's gap in this cell.", "Among measured and predicted phases the hull is of HgS (P3_221) and MgS (Fm-3m), and lies 45 meV per atom below the end members in this structure, from which the mixing energy is taken.", "The structure is the supercell's average, in HgS's symmetry, and the atoms lie up to 0.15 Å from its sites. A learned potential took the relaxation's first steps, and DFT finished it."]}, "run_times": {"this_property": ["r²SCAN+rVV10 single point, 4 runs (2 atoms): from 3 s (6×6×6 k-mesh, spin-polarised) to 6 s (1,024 k-points, spin-polarised, light settings) on 4 vCPUs (AMD EPYC), summing to 18 s.", "r²SCAN+rVV10 relaxation, 2 runs (2 atoms, 4 steps): 6 s (16×16×16 k-mesh) and 7 s (12×12×12 k-mesh) on 4 vCPUs (AMD EPYC).", "r²SCAN+rVV10 single point with band energies, 3 runs (2 atoms, 1,024 k-points): from 5 s (bands at 145 k-points) to 5 s (bands at 2 k-points) on 4 vCPUs (AMD EPYC), summing to 15 s.", "r²SCAN+rVV10 single point with density of states (2 atoms, 14×14×14 k-mesh): 4 s on 4 vCPUs (AMD EPYC).", "r²SCAN+rVV10+SOC single point with density of states (2 atoms, 14×14×14 k-mesh): 7 s on 16 vCPUs (AMD EPYC).", "r²SCAN+rVV10+SOC single point with band energies, 2 runs (2 atoms, 14×14×14 k-mesh): 7 s (with a search for the band edges over many further k-points) and 8 s (bands at 7 k-points) on 4 vCPUs (AMD EPYC).", "The learned potential PET-MAD, first guess at the structure, which DFT may not use (2 atoms): 10 s on 4 vCPUs (Intel Xeon).", "r²SCAN+rVV10 single point, 5 runs (2 atoms): from 4 s (1,024 k-points) to 11 s (440 k-points) on 4 vCPUs (Intel Xeon), summing to 35 s.", "r²SCAN+rVV10 relaxation, 3 runs (2 atoms): from 5 s (5×5×5 k-mesh, 2 steps) to 7 s (5×5×5 k-mesh, 5 steps) on 4 vCPUs (Intel Xeon), summing to 19 s.", "r²SCAN+rVV10 relaxation (110 atoms, 2×2×2 k-mesh, 4 steps): 2.9 min on 16 vCPUs (Intel Xeon).", "r²SCAN+rVV10 single point with band energies, 4 runs (2 atoms): from 3 s (6×6×6 k-mesh, bands at 9 k-points) to 6 s (55 k-points, bands at 2 k-points) on 4 vCPUs (Intel Xeon), summing to 19 s.", "r²SCAN+rVV10 single point with band energies (110 atoms, 1 k-point, bands at 1 k-point): 71 s on 16 vCPUs (Intel Xeon).", "The learned potential PET-MAD, relaxations of the shaken end members, with the choice of their supercell (110 atoms): 61 s on 4 vCPUs (AMD EPYC).", "HSE06 single point with band energies, 4 runs (2 atoms, bands at 2 k-points): from 5 s (5×5×5 k-mesh) to 16 s (55 k-points) on 16 vCPUs (Intel Xeon), summing to 38 s.", "icet and the learned potential PET-MAD, search for a special quasirandom structure, and its relaxation to start DFT from (110 atoms): 46 s on 4 vCPUs (AMD EPYC).", "r²SCAN+rVV10+SOC single point with band energies, 2 runs (2 atoms, 55 k-points, bands at 2 k-points): 8 to 10 s each on 4 vCPUs (Intel Xeon).", "r²SCAN+rVV10+SOC single point with band energies (110 atoms, 1 k-point, bands at 1 k-point): 3.4 min on 16 vCPUs (Intel Xeon).", "HSE06 single point with unfolded bands (110 atoms, 1 k-point, bands at 1 k-point): 36 min on 32 vCPUs (Intel Xeon).", "Together these used 22 vCPU-hours.", "Of these, the runs added for a random alloy's supercell (methods run: r²SCAN+rVV10, a learned potential, HSE06, r²SCAN+rVV10+SOC) used 22 vCPU-hours.", "A calculation may also rest on runs that weren't added for it.", "Its runs, timed or not, include those on its pure end members."]}}